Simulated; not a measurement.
{"formula": "PaPuSe4", "space_group": "P4/mmm", "property": "optical response and colour of a metal", "method": {"name": "r²SCAN+rVV10", "program": "dft", "known_error": "In our tests on 21 metals, its reflectance near 633 nm missed the measured one by 4 percentage points in the median, but by 19 to 28 in copper, TiN and AuAl₂, and in an earlier test by 38 in VN."}, "notes": ["The spectrum is that of independent particles, without local fields or spin–orbit coupling. The free electrons' damping isn't calculated, but taken as 0.1 eV. The transitions between bands are smeared by 0.1 eV, and their lifetimes, which would smooth peaks and dips, are left out.", "A reflectance is a flat surface's at normal incidence, and the colour is that of its mirror reflection in daylight. They and ε are means over polarisations. The film is free-standing and has that mean ε, and the sunlight is AM1.5G. The sphere is far smaller than the wavelength, and a value for a range is a mean over photon energy.", "The remaining notes are on the crystal's structure and ground state.", "Few compounds of Pa have been made, so a missing competing phase is likelier than usual.", "A partly filled 5f shell has several states in r²SCAN, and a calculation can end in one that is up to 0.1 eV per atom above the lowest, with another gap and another ranking of the magnetic orders.", "r²SCAN puts the filled 5f levels of protactinium and plutonium too high and the empty ones too low, which can close a gap, and then makes its magnetic order unreliable.", "r²SCAN+rVV10 can give a metal moments that are too large, or that the real one lacks, and can choose the wrong order."], "caution": "Some of these results are doubtful; see the notes after them.", "structure": {"cell": {"a": 4.803, "c": 6.836}, "sites": [["Pa", "1a", 0, 0, 0], ["Pu", "1d", 0.5, 0.5, 0.5], ["Se", "4i", 0, 0.5, 0.2418]], "relaxed_in": "r²SCAN+rVV10", "starting_structure": "a calculated one from the Alexandria database"}, "values": {"unscreened_plasma_energy_of_free_electrons_eV": null, "polarisation_of_plasmon_and_onset": "none, as they are those of the mean ε", "lowest_plasmon_eV": null, "interband_onset_eV": 0.33, "reflectance_percent": {"450 nm": 31, "550 nm": 38, "633 nm": 41, "650 nm": 41}, "permittivity_at_633_nm": {"ε1": 14, "ε2": 12}, "interband_ε2": {"0.5 eV": 3.2, "0.75 eV": 4.6, "1 eV": 6.7, "1.25 eV": 3.9, "1.5 eV": 3.4, "2 eV": 13, "3 eV": 6.7, "5 eV": 6.7}, "colour_CIELAB": {"L*": 68, "a*": 2, "b*": 9, "C*": 9}, "sunlight_absorbed_by_an_opaque_piece_percent": 65, "daylight_through_a_10_nm_film_percent": 37, "width_of_hyperbolic_range_eV": 0.0, "absorption_of_a_small_sphere_in_water_um2_per_um3": {"400 to 700 nm": 12, "700 to 1350 nm": 2.4}, "mean_interband_ε2_from_800_to_2500_nm": 4.6}, "ground_state": {"method": "r²SCAN+rVV10", "program": "dft", "energy_above_hull_meV_per_atom": 14, "magnetic_order": "ferromagnetic"}, "notes_on_the_results": {"notes": ["In this method it is a semimetal, whose few free carriers depend on how the Fermi level is smeared. Their plasma energy comes out about 0.5 eV, which is too rough to count as a value, and the plasmon gets none either.", "Up to 8 eV, the mean ε₂ of the transitions between bands has local peaks of 6.9 at 1.0 eV, 13 at 2.1 eV and 9.7 at 6.2 eV. It first reaches 1 at 0.33 eV.", "At 633 nm, depending on the polarisation, it reflects 42% across c and 39% along c, a contrast of 3 points.", "The absorption of a small sphere of it in water has no strong, clear peak between 0.5 and 5 eV, but rises to 31 μm² per μm³ by 5 eV. The sphere's plasmon needs ε₁ near −3.5 and a small ε₂.", "From 6.57 eV to 6.74 eV, ε₁ is negative for one polarisation and positive for another. But to count as hyperbolic it has to be larger in size than ε₂ in both, and no such range is 0.05 eV wide. Within that stretch it comes nearest at 6.70 eV, where ε is −0.14 + 8.6i across c and 0.36 + 9.4i along c.", "These are the figures of the magnetic order that is given, and can change much with that order. The plasma energy and colour can be far off if the moments are false. Correlation, which makes the electrons of a narrow f band heavier, is left out, so the real plasma energies are probably lower. Its magnetic order, with its orbitals, has less symmetry than the structure, and so adds to any difference between polarisations. Domains, or warmth, would average that part out. r²SCAN+rVV10 misplaces the f levels of Pa and Pu, so the transitions from or to them are unreliable.", "The remaining notes are on the crystal's structure and ground state.", "The ground state's moments on plutonium are the spins alone, without the orbital moments that spin–orbit coupling brings. The real moments on plutonium, and their order, may be quite different, or they may vanish.", "A distortion to a lower symmetry strains the crystal by up to 0.4%, which is averaged out in the structure that is given.", "Spin–orbit coupling takes the ground state's density of states at the Fermi level from 0.11 to 0.36 per eV per atom."]}, "run_times": {"this_property": ["r²SCAN+rVV10 single point with independent-particle optics (6 atoms, 560 k-points, 68 empty bands, k·p interpolation between the k-points, spin-polarised): 27 min on 16 vCPUs (Intel Xeon)."]}}